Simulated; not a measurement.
{"formula": "C5H16NO5P", "space_group": "P-1", "property": "effective masses", "method": {"name": "r²SCAN+rVV10 without spin–orbit coupling or phonons, as the bare bands' conductivity masses, averaged over each edge's carriers at 300 K", "program": "The DFT code and BoltzTraP2 26.3.1"}, "notes": ["A carrier's mass is the harmonic mean over directions.", "The distance to the next band is the least at one k-point, among the states within 0.1 eV of the edge.", "A density-of-states mass gives the effective density of states at 300 K, and can lie under the conductivity mass where a band isn't parabolic.", "Values are capped at 50 mₑ. A heavier mass is only rough, and the interpolation's noise can make it far too light.", "The remaining notes are on the crystal's structure and ground state.", "In a crystal of molecules, the gap in r²SCAN+rVV10 was typically 35 to 45% narrower than by G₀W₀ in our tests."], "caution": "Some of these results are doubtful; see the notes after them.", "values": {"electron_mass_mₑ": 0.95, "electron_masses_by_direction_mₑ": {"at 15° from a": 0.85, "at 17° from [1−1−1]": 0.94, "at 8° from [01−1]": 1.1}, "electron_density_of_states_mass_mₑ": 0.91, "effective_density_of_conduction_states_at_300_K_per_cm3": 2.2e+19, "conduction_bottom_at": "Γ", "distance_to_the_next_conduction_band_eV": 0.48, "hole_mass_mₑ": 22, "hole_masses_by_direction_mₑ": {"at 3° from [1−10]": 8.2, "at 25° from [11−1]": "over 50", "at 11° from c": "over 50"}, "hole_density_of_states_mass_mₑ": 16, "effective_density_of_valence_states_at_300_K_per_cm3": 1.6e+21, "valence_top_at": "Γ", "distance_to_the_next_valence_band_eV": 0.01}, "structure": {"cell": {"a": 6.784, "b": 7.717, "c": 9.248, "alpha": 83.75, "beta": 71.42, "gamma": 74.46}, "sites": [["C", "2i", -0.0128, 0.3333, 0.1534], ["C", "2i", 0.0924, 0.2097, 0.3826], ["C", "2i", 0.1165, 0.1685, 0.0587], ["C", "2i", 0.2082, 0.5279, 0.6025], ["C", "2i", 0.2451, 0.823, 0.6421], ["H", "2i", 0.0242, 0.068, 0.0755], ["H", "2i", 0.0305, 0.2026, 0.5068], ["H", "2i", 0.0631, 0.2297, 0.8537], ["H", "2i", 0.0861, 0.4283, 0.1394], ["H", "2i", 0.0973, 0.4411, 0.6325], ["H", "2i", 0.158, 0.9552, 0.6884], ["H", "2i", 0.1548, 0.6008, 0.8814], ["H", "2i", 0.1675, 0.0761, 0.336], ["H", "2i", 0.206, 0.2943, 0.3457], ["H", "2i", 0.2625, 0.552, 0.4796], ["H", "2i", 0.3103, 0.8326, 0.5183], ["H", "2i", 0.2641, 0.1058, 0.0875], ["H", "2i", 0.3717, 0.7601, 0.6934], ["H", "2i", 0.3436, 0.4695, 0.6463], ["H", "2i", 0.4705, 0.6439, 0.9242], ["H", "2i", 0.4155, 0.1937, 0.8118], ["P", "2i", 0.3271, 0.6989, 0.1708], ["O", "2i", 0.0877, 0.7638, 0.242], ["O", "2i", 0.1757, 0.2276, 0.904], ["O", "2i", 0.3904, 0.7495, -0.0054], ["O", "2i", 0.4274, 0.8178, 0.2437], ["O", "2i", 0.4211, 0.5007, 0.1956], ["N", "2i", 0.0924, 0.7044, 0.6775]], "relaxed_in": "r²SCAN+rVV10", "starting_structure": "a measured one from the Crystallography Open Database"}, "ground_state": {"method": "r²SCAN+rVV10", "program": "dft", "energy_above_hull_meV_per_atom": 108, "magnetic_order": "none"}, "notes_on_the_results": {"notes": ["Holes, whose edge lies at Γ: 8.16 mₑ at 3° from [1−10], 140 at 25° from [11−1] and 150 at 11° from c, with a harmonic mean of 21.9. Their density-of-states mass, with all bands and valleys, is 16.0 mₑ. At the edge's own wavevector, the next band lies 0.11 eV lower. Among the states within 0.1 eV of the edge, that vertical distance falls to about 0.01 eV.", "The remaining notes are on the crystal's structure and ground state.", "Its volume ends 7% smaller and its cell's b ends 7% shorter than in the measured structure from which it began. The calculation leaves out thermal and zero-point expansion."], "on_the_method": {"known_error": "We have no test on crystals of molecules or on bands as narrow as its holes', whose masses depend strongly on the functional, and whose real carriers often hop as small polarons."}}, "run_times": {"this_property": ["r²SCAN+rVV10 single point with band energies, 6 runs (56 atoms, 24 k-points): from 6 s (bands at 1 k-point) to 34 s (bands at 320 k-points) on 16 vCPUs, summing to 2.0 min.", "BoltzTraP2, band interpolation and Boltzmann transport (56 atoms, 6 bands, 529 irreducible k-points): 10 s on 4 vCPUs (Intel Xeon).", "Together these used 33 vCPU-minutes."]}}